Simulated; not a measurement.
{"formula": "Cs4La3USe8", "space_group": "R-3m", "property": "refractive index and optical absorption", "method": {"name": "r²SCAN+rVV10 by independent particles, moved to HSE06's gap, without excitons, local fields, phonons or spin–orbit coupling", "program": "dft", "known_error": "In our test on PbTe, whose gap spin–orbit coupling nearly closes, this method falsely made it a solar cell of 28% efficiency."}, "notes": ["Spin–orbit coupling, which is left out, splits a partly filled f shell, and may change the gap and this spectrum markedly.", "The onsets share the error of HSE06's gap. We have no test on such magnets, and in our tests on four magnetic dioxides of actinides HSE06 missed the measured gap by 0.3 eV on average.", "The remaining notes are on the crystal's structure and ground state.", "A partly filled 5f shell has several states in r²SCAN, and a calculation can end in one that is up to 0.1 eV per atom above the lowest, with another gap and another ranking of the magnetic orders.", "The ground state's moments on uranium are the spins alone, without the orbital moments that spin–orbit coupling brings. The real moments on uranium, and their order, may be quite different, or they may vanish.", "r²SCAN puts the filled 5f levels of uranium too high and the empty ones too low, so the real gap may be much wider than r²SCAN's.", "The ground state's band edges weren't searched for again with spin–orbit coupling, so its gap with that may be too wide. The ground state's two gaps alone don't show whether spin–orbit coupling has inverted the bands.", "With spin–orbit coupling a gap in r²SCAN+rVV10 is usually too narrow, unless the bands are inverted, so it needn't be nearer the real one than the gap without.", "r²SCAN+rVV10 can choose the wrong magnetic order, or give one to a crystal that really has none."], "caution": "Some of these results are doubtful; see the notes after them.", "values": {"refractive_index_at_long_wavelengths": 2.28, "electronic_permittivity": 5.21, "refractive_index_at_589_nm": 2.29, "refractive_index_at_589_nm_by_polarisation": {"across c": 2.32, "along c": 2.24}, "birefringence_at_long_wavelengths": 0.211, "birefringence_at_589_nm": 0.086, "abbe_number": null, "onset_of_direct_absorption_at_1_per_μm_eV": 1.34, "onset_above_band_gap_eV": 0.09, "onset_of_direct_absorption_at_10_per_μm_eV": 3.77, "direct_absorption_at_589_nm_per_μm": 5.2, "efficiency_of_an_ideal_solar_cell_0.5_μm_thick_by_direct_absorption_percent": 29.2}, "structure": {"cell": {"a": 8.864, "c": 24.965}, "sites": [["Cs", "3a", 0, 0, 0], ["Cs", "9e", 0.5, 0, 0], ["La", "9d", 0.5, 0, 0.5], ["U", "3b", 0, 0, 0.5], ["Se", "6c", 0, 0, 0.2313], ["Se", "18h", 0.1645, 0.8355, 0.5641]], "relaxed_in": "r²SCAN+rVV10", "starting_structure": "a calculated one from the Alexandria database"}, "ground_state": {"method": "r²SCAN+rVV10", "program": "dft", "energy_above_hull_meV_per_atom": 1, "magnetic_order": "antiferromagnetic", "kind_of_order_is_decided_in_this_method": false}, "notes_on_the_results": {"notes": ["Spin–orbit coupling takes much of r²SCAN+rVV10's gap, so this spectrum, which lacks it, may be far from the real one.", "Every transition is moved up by 0.88 eV, which makes the least direct gap 1.25 eV, as in HSE06. That is also its band gap. The calculated cell, of 32 atoms, is nearly 8 copies of a smaller one, whose bands it folds together, so the least direct gap here may be an indirect gap of that smaller cell.", "The transition across r²SCAN+rVV10's least direct gap is weak: its Kane energy 2|p|²/m is 0.11 eV, as a mean over polarisations (0.16 across c and 0.00 along c). That is summed over the 3 transitions within about 0.03 eV of the lowest. The first transition at that point whose mean Kane energy is 1 eV or more lies 2.35 eV higher.", "Some polarisation reaches 1 per μm at 1.31 eV, and at 2.78 eV all of them do, a spread of 1.47 eV. By axis, it is first reached at 1.33 eV across c and 2.78 eV along c. In between, the strongest absorption falls back to 1.8 per μm, at 2.54 eV.", "Up to 8 eV, the mean ε₂, smoothed by 0.1 eV, has peaks of 1.1 at 1.9 eV, 0.71 at 2.8 eV, 6.1 at 5.1 eV and 8.4 at 7.5 eV.", "Light of 589 nm lies above the direct gap, so the index there is the real part of a complex one, which we haven't tested and which can change fast with the wavelength. The mean index doesn't rise from 656 nm to 486, where it is 2.33 and 2.31, so it has no Abbe number.", "Sunlight (AM1.5G) offers 37.6 mA/cm² above the band gap of 1.25 eV, of which a film 500 nm thick on a mirror, with no reflection at its front, absorbs 33.4. With only the radiative loss of a perfect absorber with that gap, a film's efficiency would be 29.2%. That is as uncertain as the absorption near the edge.", "The shift exceeds the gap that it corrects, so the strength of the absorption near the edge is uncertain. Where that absorption is strong, the index is uncertain too, even at long wavelengths. In a magnet one shift for all transitions is crude, and those within an ion's own shell, which colour many such crystals, are missing. With uranium, spin–orbit coupling could lower the edge by anything from almost nothing to about 1.2 eV, and no value from this spectrum is corrected for that. If p, d or f levels of uranium form a band edge, spin–orbit coupling mixes them, which can brighten a weak or forbidden transition, though not one that parity forbids, and can shrink the spread between polarisations. r²SCAN+rVV10 misplaces the f levels of La and uranium, so the transitions from or to them are unreliable.", "The order of its spins splits polarisations that the given structure makes alike, so the spread of the onsets is unsure, and the birefringence may owe something to that order.", "The remaining notes are on the crystal's structure and ground state.", "The magnetic order is undecided, since the orders that were compared may have ended in different structures or states."]}, "run_times": {"this_property": ["HSE06 single point with band energies, 2 runs (32 atoms, 6 k-points, bands at 6 k-points, spin-polarised): 70 min each on 32 vCPUs (Intel Xeon).", "PBEsol+U single point, 2 runs (32 atoms, 4 k-points, spin-polarised): 2.4 to 7.7 min each on 4 vCPUs (Intel Xeon).", "PBEsol+U single point (32 atoms, 4 k-points, spin-polarised): 4.5 min on 16 vCPUs (Intel Xeon).", "PBEsol+U search for the lowest filling of the orbitals (32 atoms, 4 k-points, spin-polarised, light settings): 5.8 min on 16 vCPUs (Intel Xeon).", "r²SCAN+rVV10 single point with independent-particle optics, 2 runs (32 atoms, 64 k-points, spin-polarised): 19 min (1 k-point for the optics, 139 empty bands) and 2.3 h (288 empty bands, k·p interpolation between the k-points) on 32 vCPUs (AMD EPYC).", "Together these used 161 vCPU-hours."]}}